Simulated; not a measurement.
{"formula": "Sr2La4P3O2", "space_group": "I4/mmm", "property": "electric field gradients and quadrupole couplings", "method": {"name": "r²SCAN+rVV10", "program": "dft", "known_error": "In our tests on 74 crystals, 83 quadrupole couplings of various elements lay typically 10% from the measured ones, and within 25% four times in five, though small ones can be far off."}, "notes": ["The gradients are for atoms at rest. Vzz is the tensor's principal value of largest size. A coupling is the size of eQVzz/h, for the isotope's tabulated quadrupole moment Q (Stone, IAEA, INDC(NDS)-0833, 2021). A site's number counts its element's sites in the structure's order."], "structure": {"cell": {"a": 4.753, "c": 24.265}, "sites": [["Sr", "4e", 0, 0, 0.2981], ["La", "8g", 0, 0.5, 0.0787], ["P", "2a", 0, 0, 0], ["P", "4e", 0, 0, 0.1705], ["O", "4e", 0, 0, 0.3986]], "relaxed_in": "r²SCAN+rVV10", "starting_structure": "a calculated one from the Alexandria database"}, "values": {"sites": {"Sr": {"Vzz_1e21_V_per_m2": -11.0, "asymmetry": 0.0, "isotope": "87Sr", "quadrupole_coupling_size_MHz": 81.2, "highest_NQR_line_MHz": 13.5}, "La": {"Vzz_1e21_V_per_m2": -13.1, "asymmetry": 0.37, "Vzz_axis": "at right angles to c", "isotope": "139La", "quadrupole_coupling_size_MHz": 65.3, "highest_NQR_line_MHz": 13.8}, "P1": {"Vzz_1e21_V_per_m2": -0.08, "asymmetry": 0.0}, "P2": {"Vzz_1e21_V_per_m2": -1.58, "asymmetry": 0.0}, "O": {"Vzz_1e21_V_per_m2": 0.05, "asymmetry": 0.0, "isotope": "17O", "quadrupole_coupling_size_MHz": 0.034, "highest_NQR_line_MHz": 0.01}}}, "ground_state": {"method": "r²SCAN+rVV10", "program": "dft", "energy_above_hull_meV_per_atom": 77, "magnetic_order": "none"}, "notes_on_the_results": {"notes": ["At Sr, P1, P2 and O, a coarser mesh of k-points may change the gradient by up to a quarter, or by 0.04 × 10²¹ V/m² where it is small."]}, "run_times": {"this_property": ["r²SCAN+rVV10 single point with electric field gradients (11 atoms, 675 k-points): 7 s on 16 vCPUs (AMD EPYC).", "r²SCAN+rVV10 single point with electric field gradients (11 atoms, 324 k-points): 36 s on 4 vCPUs (Intel Xeon).", "Together these used 4.3 vCPU-minutes."]}}